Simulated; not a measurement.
{"formula": "CaTiF6", "space_group": "Fm-3m", "property": "surface energy and band edges", "of": {"face": "(1 0 0)", "termination": "F, with CaTiF4 at 1.87 Å beneath it as cut"}, "method": {"name": "r²SCAN on a slab, with HSE06 for the band edges that are marked so", "program": "dft", "known_error": "In our tests on ten faces, ionisation energies were on average 0.4 eV off in HSE06 and 0.8 in r²SCAN, and up to 1.1 and 1.7 too low (MgO), and seven faces' affinities 0.3 and 0.4 eV off on average, and up to 0.9 and 1.2; the surface energy is untested."}, "notes": ["The band edges are the crystal's own, and leave out the face's states in the gap.", "The cut breaks 5.9 Ca–F (2.25 Å) bonds per nm², for the two new faces together.", "The slab is bare and stoichiometric. A learned potential (PET-OMat) chose its cut and starting positions, from which r²SCAN relaxed it, with its middle held. A reconstruction may have been missed.", "The remaining notes are on the crystal's structure and ground state.", "A measured crystal that otherwise matches it is reported with a distortion to a lower symmetry, which the calculated one lacks.", "The gap of a halide in r²SCAN is typically 25 to 35% too narrow, by our tests."], "structure": {"cell": {"a": 8.241}, "sites": [["Ca", "4a", 0, 0, 0], ["Ti", "4b", 0.5, 0.5, 0.5], ["F", "24e", 0.2731, 0, 0]], "relaxed_in": "r²SCAN", "starting_structure": "a measured one from the Crystallography Open Database", "slab": {"atoms": 40, "thickness_A": 20.6, "surface_cell": {"a": 5.83, "b": 5.83, "gamma": 90.0}}}, "values": {"surface_energy_J_per_m2": 0.32, "ionisation_energy_eV": 9.93, "electron_affinity_eV": 4.54, "ionisation_energy_hse06_eV": 11.09, "electron_affinity_hse06_eV": 4.03, "gap_at_face_eV": 5.22, "filled_surface_states_above_valence_top_eV": 0.17, "tensile_surface_stress_averaged_over_directions_N_per_m": 0.5, "outer_atoms_move_out_from_slab_middle_A": {"F": 0.02}}, "ground_state": {"method": "r²SCAN", "program": "dft", "energy_above_hull_meV_per_atom": 0, "magnetic_order": "none"}, "notes_on_the_results": {"notes": ["The remaining notes are on the crystal's structure and ground state.", "The crystal's relaxation began in space group R-3m with 8 atoms in the primitive cell, and ended within 0.03 Å of the higher symmetry of space group Fm-3m."]}, "run_times": {"this_property": ["The learned potential PET-OMat, first guess at the structure, which DFT may not use (8 atoms): 11 s on 4 vCPUs (AMD EPYC).", "The learned potential PET-OMat, screening and relaxations of candidate slabs, 3 runs (at most 128 atoms): from 55 s (1 face) to 4.7 min (7 faces) on 16 vCPUs, summing to 7.6 min.", "r²SCAN relaxation in a fixed cell, 6 runs (cell with vacuum): from 9 s (24 atoms, 9 k-points, 5 steps) to 57 s (80 atoms, 6 k-points, 8 steps) on 16 vCPUs (AMD EPYC), summing to 2.6 min.", "r²SCAN single point, 6 runs: from 12 s (8 atoms, 96 k-points) to 27 s (32 atoms, 6 k-points, cell with vacuum) on 4 vCPUs (AMD EPYC), summing to 1.9 min.", "r²SCAN single point, 6 runs (cell with vacuum): from 15 s (32 atoms, 12 k-points) to 39 s (80 atoms, 8 k-points) on 16 vCPUs (AMD EPYC), summing to 2.3 min.", "r²SCAN single point with band energies, 3 runs (cell with vacuum): from 42 s (40 atoms, 16 k-points, bands at 28 k-points) to 76 s (80 atoms, 8 k-points, bands at 22 k-points) on 16 vCPUs (AMD EPYC), summing to 2.7 min.", "r²SCAN single point with band energies, 2 runs (8 atoms, bands at 1 k-point): 7 s (50 k-points) and 7 s (4×4×4 k-mesh) on 4 vCPUs (AMD EPYC).", "HSE06 single point (8 atoms, 50 k-points): 9 s on 16 vCPUs (AMD EPYC).", "HSE06 single point, 3 runs (cell with vacuum): from 5.5 min (24 atoms, 9 k-points) to 26 min (48 atoms, 6 k-points) on 16 vCPUs (AMD EPYC), summing to 39 min.", "Together these used 15 vCPU-hours.", "These runs were for 3 cuts of its faces together."]}}